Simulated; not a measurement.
{"formula": "NaLa2RhO6", "space_group": "P2_1/c", "property": "electric field gradients and quadrupole couplings", "method": {"name": "r²SCAN", "program": "dft", "known_error": "In our tests on 74 crystals, none a known magnet or with a U, 83 quadrupole couplings lay typically 10% from the measured ones, but small ones can be far off, and in four salts with nearly degenerate d orbitals Fe's Mössbauer splittings were mostly 1.6 to 3 times too large."}, "notes": ["The gradients are for atoms at rest. Vzz is the tensor's principal value of largest size. A coupling is the size of eQVzz/h, for the isotope's tabulated quadrupole moment Q (Stone, IAEA, INDC(NDS)-0833, 2021). A site's number counts its element's sites in the structure's order.", "The gradients are those of the magnetic state, whose order, uneven filling of the orbitals or slight distortion can give a site a gradient or an asymmetry that the structure's symmetry forbids. Where it makes a site's atoms differ, the largest is given. An NQR line leaves out the hyperfine field of that order, which would split it.", "The remaining notes are on the crystal's structure and ground state.", "r²SCAN can choose the wrong magnetic order, or give one to a crystal that really has none."], "caution": "The crystal's structure or ground state is in some doubt; see the notes after the results.", "structure": {"cell": {"a": 5.572, "b": 5.905, "c": 9.698, "beta": 123.93}, "sites": [["Na", "2a", 0, 0, 0], ["La", "4e", 0.2302, 0.0666, 0.7447], ["Rh", "2d", 0.5, 0, 0.5], ["O", "4e", 0.1573, 0.1758, 0.4504], ["O", "4e", 0.2803, 0.7243, 0.445], ["O", "4e", 0.3661, 0.038, 0.2646]], "relaxed_in": "r²SCAN", "starting_structure": "a calculated one from the Alexandria database"}, "values": {"sites": {"Na": {"Vzz_1e21_V_per_m2": 0.86, "asymmetry": 0.64, "Vzz_axis": "at 83° to its shortest bond (to O)", "isotope": "23Na", "quadrupole_coupling_size_MHz": 2.17, "highest_NQR_line_MHz": 1.15}, "La": {"Vzz_1e21_V_per_m2": -10.7, "asymmetry": 0.26, "isotope": "139La", "quadrupole_coupling_size_MHz": 53.5, "highest_NQR_line_MHz": 11.4}, "Rh": {"Vzz_1e21_V_per_m2": 14.8, "asymmetry": 0.14}, "O1": {"Vzz_1e21_V_per_m2": 7.87, "asymmetry": 0.22, "isotope": "17O", "quadrupole_coupling_size_MHz": 4.87, "highest_NQR_line_MHz": 1.45}, "O2": {"Vzz_1e21_V_per_m2": 6.03, "asymmetry": 0.28, "isotope": "17O", "quadrupole_coupling_size_MHz": 3.73, "highest_NQR_line_MHz": 1.1}, "O3": {"Vzz_1e21_V_per_m2": 8.26, "asymmetry": 0.3, "isotope": "17O", "quadrupole_coupling_size_MHz": 5.12, "highest_NQR_line_MHz": 1.51}}}, "ground_state": {"method": "r²SCAN", "program": "dft", "energy_above_hull_meV_per_atom": 0, "magnetic_order": "ferromagnetic", "kind_of_order_is_decided_in_this_method": false}, "notes_on_the_results": {"notes": ["The remaining notes are on the crystal's structure and ground state.", "The magnetic order is undecided, since the lowest states are too close to rank with confidence.", "The gap depends on the order: in r²SCAN and on the same k-points, another state, with opposed spins and no net moment, has a gap of 0.31 eV.", "Without a U, the gap in r²SCAN of a compound with moments on an open d shell can be several times too narrow.", "The ground state leaves out spin–orbit coupling, which is strong on Rh, and can change or remove the moments, and with them the order and any gap."]}, "run_times": {"this_property": ["r²SCAN single point with electric field gradients, 2 runs (20 atoms, spin-polarised): 67 s (350 k-points) and 2.7 min (720 k-points) on 16 vCPUs (Intel Xeon)."]}}